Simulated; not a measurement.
{"formula": "NiP2TeO8", "space_group": "P2_1/m", "property": "altermagnetism and spin splitting", "method": {"name": "r²SCAN+U (U = 2.4 eV on Ni)", "program": "dft", "known_error": "Its classing of a given order agreed with a second analysis for all 137 antiferromagnets in our tests, so it is as sure as the calculated order and structure."}, "notes": ["The values leave out spin–orbit coupling.", "The remaining notes are on the crystal's structure and ground state.", "In our tests on oxides of divalent Mn or Ni, the gap in r²SCAN with a U was mostly too narrow, by up to 1.8 eV.", "r²SCAN+U can choose the wrong magnetic order, or give one to a crystal that really has none."], "caution": "The crystal's structure or ground state is in some doubt; see the notes after the results.", "structure": {"cell": {"a": 4.78, "b": 6.36, "c": 9.7, "beta": 99.82}, "sites": [["Ni", "2e", 0.155, 0.25, 0.2175], ["P", "2e", 0.7419, 0.25, 0.4068], ["P", "2e", 0.8329, 0.25, 0.8921], ["Te", "2e", 0.2864, 0.25, 0.6808], ["O", "2e", 0.1446, 0.25, 0.8519], ["O", "2e", 0.4232, 0.25, 0.3981], ["O", "2e", 0.8715, 0.25, 0.5628], ["O", "2e", 0.8782, 0.25, 0.0478], ["O", "4f", 0.1449, 0.5661, 0.6731], ["O", "4f", 0.3308, 0.5575, 0.1779]], "relaxed_in": "r²SCAN+U (U = 2.4 eV on Ni)", "starting_structure": "a calculated one from the Materials Project"}, "values": {"is_altermagnet": false, "largest_spin_moment_within_a_sphere_μB": 1.71}, "ground_state": {"method": "r²SCAN+U", "program": "dft", "energy_above_hull_meV_per_atom": 48, "magnetic_order": "antiferromagnetic"}, "notes_on_the_results": {"notes": ["In the calculated order, spins are parallel out to 4.78 Å, and opposed in half of the Ni–Ni pairs at 5.29 Å and in all at 6.36 Å. The real crystal's pattern can be another.", "It isn't an altermagnet, since a translation takes one spin's atoms to the other's, which makes the two spins' bands the same at every k-point. None of the orders that were searched is one.", "The remaining notes are on the crystal's structure and ground state.", "The crystal's relaxation moved far from the starting structure."]}}